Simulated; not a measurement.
{"formula": "Ta5Nb4Sn2", "space_group": "P-1", "property": "electric field gradients and quadrupole couplings", "method": {"name": "r²SCAN", "program": "dft", "known_error": "In our tests on 74 crystals, 83 quadrupole couplings of various elements lay typically 10% from the measured ones, and within 25% four times in five, though small ones can be far off."}, "notes": ["The gradients are for atoms at rest. Vzz is the tensor's principal value of largest size. A coupling is the size of eQVzz/h, for the isotope's tabulated quadrupole moment Q (Stone, IAEA, INDC(NDS)-0833, 2021). A site's number counts its element's sites in the structure's order.", "Spin–orbit coupling is left out, which can move the gradients at and beside Ta and Sn. In our tests it moved some heavy elements' by next to nothing, and Bi's in Bi₂Se₃ by over half."], "caution": "Some of these results are doubtful; see the notes after them.", "values": {"sites": {"Ta1": {"Vzz_1e21_V_per_m2": 7.58, "asymmetry": 1.0, "isotope": "181Ta", "quadrupole_coupling_size_MHz": 581, "highest_NQR_line_MHz": 111}, "Ta2": {"Vzz_1e21_V_per_m2": -4.68, "asymmetry": 0.14, "isotope": "181Ta", "quadrupole_coupling_size_MHz": 358, "highest_NQR_line_MHz": 76.6}, "Ta3": {"Vzz_1e21_V_per_m2": 9.1, "asymmetry": 0.57, "isotope": "181Ta", "quadrupole_coupling_size_MHz": 698, "highest_NQR_line_MHz": 144}, "Nb1": {"Vzz_1e21_V_per_m2": 5.22, "asymmetry": 0.33, "Vzz_axis": "at 40° to its shortest bond (to Ta)", "isotope": "93Nb", "quadrupole_coupling_size_MHz": 40.4, "highest_NQR_line_MHz": 6.67}, "Nb2": {"Vzz_1e21_V_per_m2": -6.5, "asymmetry": 0.55, "Vzz_axis": "at 48° to its shortest bond (to Ta)", "isotope": "93Nb", "quadrupole_coupling_size_MHz": 50.3, "highest_NQR_line_MHz": 8.18}, "Sn": {"Vzz_1e21_V_per_m2": 15.8, "asymmetry": 0.61}}}, "structure": {"cell": {"a": 2.929, "b": 7.326, "c": 9.771, "alpha": 90.07, "beta": 83, "gamma": 82.54}, "sites": [["Ta", "1a", 0, 0, 0], ["Ta", "2i", 0.1756, 0.3632, 0.0931], ["Ta", "2i", 0.3173, 0.5602, 0.647], ["Nb", "2i", 0.3674, 0.7241, 0.1715], ["Nb", "2i", 0.4812, 0.9159, 0.7263], ["Sn", "2i", 0.0964, 0.208, 0.5557]], "relaxed_in": "r²SCAN", "starting_structure": "a calculated one from the Alexandria database"}, "ground_state": {"method": "r²SCAN", "program": "dft", "energy_above_hull_meV_per_atom": 129, "magnetic_order": "none"}, "notes_on_the_results": {"notes": ["By Löwdin's projections, Nb1's d orbitals hold 4.40 electrons, and dxy + dx²−y² − (dxz + dyz)/2 − dz² is +0.04, with z along the axis of Vzz; Nb2's d orbitals hold 4.41 electrons, and dxy + dx²−y² − (dxz + dyz)/2 − dz² is −0.05, with z along the axis of Vzz. These counts move charge from anions to cations, so they compare only between sites with like neighbours, and to about 0.03 electron. A positive imbalance makes Vzz more positive, but uneven p orbitals, which aren't counted, often outweigh it.", "At Ta1, Ta2, Ta3 and Sn, a coarser mesh of k-points may change the gradient by up to a quarter, or by 0.04 × 10²¹ V/m² where it is small.", "Where the asymmetry is near 1, Vzz's sign and axis say little."]}, "run_times": {"this_property": ["r²SCAN single point with electric field gradients, 2 runs (11 atoms): 27 s (1,056 k-points) and 27 s (510 k-points) on 16 vCPUs.", "r²SCAN single point (11 atoms, 510 k-points): 24 s on 16 vCPUs (AMD EPYC).", "Together these used 21 vCPU-minutes."]}}